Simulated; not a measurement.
{"formula": "Ir2ZnGa2", "space_group": "P4/mbm", "property": "relaxed structure and formation energy", "method": {"name": "r²SCAN", "program": "our DFT code", "known_error": "On alloys and other crystals with few anions or none in our tests, it missed measured formation enthalpies by 0.05 eV per atom and volumes by 1.5% on average. Its competing phases and elements may have used any of our builds. Put on one zero, their energies agreed within 0.13 meV per atom in nine of ten, but about one magnetic run in fifty ended in another state."}, "notes": ["A learned potential took the relaxation's first steps, and DFT finished it. No distortion of lower symmetry was looked for, except any that an order of spins or orbitals brings, so the crystal may be unstable against one.", "The values with spin–orbit coupling rest on a further run, with no atom moved. All the others leave it out. In our tests on six compounds, our DFT code and VASP differed by 0.01 eV per atom on average in the coupling's effect on the formation energy.", "The hull is built from a list of measured and predicted phases of these elements, in the same method. Most of those were relaxed by a learned potential and then loosely by DFT, which in a few left the potential's cell as it was.", "In our tests the cohesive energies of 22 transition metals missed by 0.4 eV per atom on average, and a compound carries its elements' errors in proportion.", "The states at the Fermi level are averaged over about 0.1 eV.", "The formation energy is relative to fcc Ir, hcp Zn and α-Ga.", "Our list of phases has no other structure of this formula, so none was compared."], "structure": {"cell": {"a": 7.093, "c": 2.955}, "sites": [["Ir", "4g", 0.1533, 0.6533, 0], ["Zn", "2a", 0, 0, 0], ["Ga", "4h", 0.3545, 0.8545, 0.5]], "relaxed_in": "r²SCAN", "before_relaxation": {"source": "a calculated one from the Alexandria database", "space_group": "P4/mbm", "cell": {"a": 7.181, "c": 2.975}, "sites": [["Ir", "4g", 0.1517, 0.6517, 0], ["Zn", "2a", 0, 0, 0], ["Ga", "4h", 0.3528, 0.8528, 0.5]]}}, "values": {"formation_energy_eV_per_atom": -0.384, "energy_above_hull_meV_per_atom": 66, "cohesive_energy_eV_per_atom": 4.66, "band_gap_eV": 0.0, "states_at_fermi_level_per_eV_per_atom": 0.26, "unenhanced_sommerfeld_coefficient_mJ_per_K2_per_mol_of_atoms": 0.61, "density_g_per_cm3": 13.16, "volume_Å3_per_atom": 14.87, "magnetic_order": "none", "formation_energy_with_spin_orbit_eV_per_atom": -0.357, "band_gap_with_spin_orbit_eV": 0.0, "states_at_fermi_level_with_spin_orbit_per_eV_per_atom": 0.28, "dimensions_of_bonding": 3, "is_polar": false, "nearest_neighbours_Å": {"Ir–Ga": 2.5, "Ir–Zn": 2.69}, "neighbours": {"Ir": "6 Ga (2 at 2.50 and 4 at 2.58 Å), 2 Zn at 2.69 Å and 3 Ir (2 at 2.96 and 1 at 3.07 Å)", "Zn": "4 Ir at 2.69 Å, 2 Zn at 2.96 Å and 8 Ga at 3.09 Å", "Ga": "6 Ir (2 at 2.50 and 4 at 2.58 Å), 3 Ga (1 at 2.92 and 2 at 2.96 Å) and 4 Zn at 3.09 Å"}, "lowest_mixture_of_other_formulas": [{"formula": "Ir6ZnGa9", "space_group": "P1", "share_of_atoms": 0.59, "formation_energy_eV_per_atom": -0.505, "structure_is_from": "our own calculations"}, {"formula": "Ir2ZnGa", "space_group": "Fm-3m", "share_of_atoms": 0.274, "formation_energy_eV_per_atom": -0.406, "structure_is_from": "the Materials Project"}, {"formula": "Ir4Zn9", "space_group": "I4/mmm", "share_of_atoms": 0.137, "formation_energy_eV_per_atom": -0.305, "structure_is_from": "our own calculations"}], "energy_above_that_mixture_meV_per_atom": 66}, "notes_on_the_results": {"notes": ["No lower state came from starting with parallel spins."]}, "run_times": {"relaxation_and_ground_state": ["The learned potential PET-MAD, first guess at the structure, which DFT may not use (10 atoms): 12 s on 4 vCPUs (AMD EPYC).", "Our DFT code, r²SCAN single point, 5 runs (10 atoms): from 9 s (216 k-points, light settings) to 17 s (550 k-points) on 4 vCPUs (AMD EPYC), summing to 68 s.", "Our DFT code, r²SCAN relaxation (10 atoms, 252 k-points, 4 steps): 18 s on 4 vCPUs (AMD EPYC).", "Our DFT code, r²SCAN single point with band energies (10 atoms, 288 k-points, bands at 168 k-points): 10 s on 16 vCPUs (AMD EPYC).", "Our DFT code, r²SCAN single point with density of states (10 atoms, 162 k-points, 1,296-point k-mesh for the density of states): 26 s on 4 vCPUs (AMD EPYC).", "Our DFT code, r²SCAN+SOC single point with density of states (10 atoms, 162 k-points, 1,296-point k-mesh for the density of states): 24 s on 16 vCPUs (AMD EPYC).", "Together these used 17 vCPU-minutes."]}}